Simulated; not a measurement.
{"series": "A film of a wurtzite-type crystal (0001), 8 cation planes thick, at the polar bulk's lattice, between VN(001) electrodes", "what_changes": "the film", "about": "These values are gathered from the members' own records, and the series may have further members that aren't given here. A pair of members is compared in the methods that have both. The methods disagree on it if two put it in opposite orders, each by more than any stated margin, and it's otherwise too close to tell if one is within that margin. Signs are counted likewise. A percentage is null where the mean size is within the margin. Agreement between methods doesn't show that they're right.", "quantities": [{"quantity": "the electron barrier at the top electrode, with the polarisation pointing towards it, with HSE06's band edges, in eV", "methods_and_checks": ["Each is a shorted, periodic stack at 0 K, relaxed in r²SCAN+rVV10 in VASP from one domain, with interfaces that the learned potential PET-MAD proposed. The other methods are single points on that structure. The electrodes are strained onto the film, by amounts and in cells that can differ between members. An alloy is one ordered arrangement. A stack with an electrode of pure Fe, Co or Ni has collinear spin, and any other has no spin, even if it's magnetic. A barrier is the distance from the Fermi level to the film's band edge, extrapolated to its outermost cations along the straight line of the electrostatic potential at its middle's atoms, whose slope is the field. In a polar (001) fluorite that line is fitted with a tail from each face, which falls to 31% a plane, so its field is the one that the middle would have without the faces' distortions. The values with HSE06's edges are r²SCAN+rVV10's, moved by HSE06's shift of the edge in the film's bulk, so for one bulk their changes are r²SCAN+rVV10's own. These ideal interfaces miss our marks against measured ones, which are rough, oxidised and full of defects. Our 52 barriers with HSE06's edges are a mean of 0.6 eV (28%) off, counting three that we couldn't calculate as wholly wrong, and their changes between electrodes 0.47 eV (94%), with 71% of signs right. In GaN the Fermi level always came out too near the valence band, by up to 1.2 eV. In our own tests, HSE06 in the whole stack differed from its edges alone by a mean of 0.15 eV, and by up to 0.7 (25%). An electrode twice as thick moved two stacks' barriers by up to 0.07 eV (3%), and Quantum ESPRESSO matched VASP's PBEsol barriers to a mean of 0.01 eV (under 1%). Faces of nearly the same energy can have very different barriers, and the search can miss a lower one. Between HfO₂, Hf₀.₅Zr₀.₅O₂ and ZrO₂ on one electrode, beyond the usual shift between those films, 30% of the barriers differed by over 0.25 eV (14% of their mean), and the worst by 2.5 eV, which can reverse the change on switching. So such a difference may come from the face that was found, and not from the film or electrode."], "members": [{"member": "AlN", "note": "Its cell has 58 Å², with an electrode strained by up to 7%. It has doubts on a distorted electrode and spin.", "HSE06's edges on r²SCAN+rVV10's line-up": 2.21}, {"member": "Al₀.₆₇Sc₀.₃₃N", "note": "Its cell has 83 Å², with an electrode strained by up to 3%. It has doubts on spin.", "HSE06's edges on r²SCAN+rVV10's line-up": 0.96}]}, {"quantity": "the electron barrier at the top electrode, with the polarisation pointing towards it, in eV", "methods_and_checks": ["Each is a shorted, periodic stack at 0 K, relaxed in r²SCAN+rVV10 in VASP from one domain, with interfaces that the learned potential PET-MAD proposed. The other methods are single points on that structure. The electrodes are strained onto the film, by amounts and in cells that can differ between members. An alloy is one ordered arrangement. A stack with an electrode of pure Fe, Co or Ni has collinear spin, and any other has no spin, even if it's magnetic. A barrier is the distance from the Fermi level to the film's band edge, extrapolated to its outermost cations along the straight line of the electrostatic potential at its middle's atoms, whose slope is the field. In a polar (001) fluorite that line is fitted with a tail from each face, which falls to 31% a plane, so its field is the one that the middle would have without the faces' distortions. These ideal interfaces miss our marks against measured ones, which are rough, oxidised and full of defects. Our 52 barriers with HSE06's edges are a mean of 0.6 eV (28%) off, counting three that we couldn't calculate as wholly wrong, and their changes between electrodes 0.47 eV (94%), with 71% of signs right. In GaN the Fermi level always came out too near the valence band, by up to 1.2 eV. In our own tests, HSE06 in the whole stack differed from its edges alone by a mean of 0.15 eV, and by up to 0.7 (25%). An electrode twice as thick moved two stacks' barriers by up to 0.07 eV (3%), and Quantum ESPRESSO matched VASP's PBEsol barriers to a mean of 0.01 eV (under 1%). Faces of nearly the same energy can have very different barriers, and the search can miss a lower one. Between HfO₂, Hf₀.₅Zr₀.₅O₂ and ZrO₂ on one electrode, beyond the usual shift between those films, 30% of the barriers differed by over 0.25 eV (14% of their mean), and the worst by 2.5 eV, which can reverse the change on switching. So such a difference may come from the face that was found, and not from the film or electrode."], "members": [{"member": "AlN", "note": "Its cell has 58 Å², with an electrode strained by up to 7%. It has doubts on a distorted electrode and spin.", "r²SCAN+rVV10": 2.11, "PBEsol": 1.78, "LDA": 1.9, "RPBE": 1.81}, {"member": "Al₀.₆₇Sc₀.₃₃N", "note": "Its cell has 83 Å², with an electrode strained by up to 3%. It has doubts on spin.", "r²SCAN+rVV10": 0.62, "PBEsol": 0.49, "LDA": 0.47, "RPBE": 0.56}], "agreement": {"margin": 0.05, "all methods": {"on_each_member's_sign": {"agree": 2, "disagree": 0}, "on_each_pair's_order": {"agree": 1, "disagree": 0}}, "PBEsol against r²SCAN+rVV10": {"on_each_member's_sign": {"agree": 2, "disagree": 0}, "on_each_pair's_order": {"agree": 1, "disagree": 0}, "mean_difference": -0.23, "mean_absolute_difference_as_percent_of_the_mean_size": 16.8, "mean_absolute_difference_in_changes_between_members_as_percent_of_their_mean_size": 13.4}, "LDA against r²SCAN+rVV10": {"on_each_member's_sign": {"agree": 2, "disagree": 0}, "on_each_pair's_order": {"agree": 1, "disagree": 0}, "mean_difference": -0.18, "mean_absolute_difference_as_percent_of_the_mean_size": 13.2, "mean_absolute_difference_in_changes_between_members_as_percent_of_their_mean_size": 4.0}, "RPBE against r²SCAN+rVV10": {"on_each_member's_sign": {"agree": 2, "disagree": 0}, "on_each_pair's_order": {"agree": 1, "disagree": 0}, "mean_difference": -0.18, "mean_absolute_difference_as_percent_of_the_mean_size": 13.2, "mean_absolute_difference_in_changes_between_members_as_percent_of_their_mean_size": 16.1}}}, {"quantity": "the electron barrier at the top electrode, with the polarisation pointing away from it, with HSE06's band edges, in eV", "methods_and_checks": ["Each is a shorted, periodic stack at 0 K, relaxed in r²SCAN+rVV10 in VASP from one domain, with interfaces that the learned potential PET-MAD proposed. The other methods are single points on that structure. The electrodes are strained onto the film, by amounts and in cells that can differ between members. An alloy is one ordered arrangement. A stack with an electrode of pure Fe, Co or Ni has collinear spin, and any other has no spin, even if it's magnetic. A barrier is the distance from the Fermi level to the film's band edge, extrapolated to its outermost cations along the straight line of the electrostatic potential at its middle's atoms, whose slope is the field. In a polar (001) fluorite that line is fitted with a tail from each face, which falls to 31% a plane, so its field is the one that the middle would have without the faces' distortions. The values with HSE06's edges are r²SCAN+rVV10's, moved by HSE06's shift of the edge in the film's bulk, so for one bulk their changes are r²SCAN+rVV10's own. These ideal interfaces miss our marks against measured ones, which are rough, oxidised and full of defects. Our 52 barriers with HSE06's edges are a mean of 0.6 eV (28%) off, counting three that we couldn't calculate as wholly wrong, and their changes between electrodes 0.47 eV (94%), with 71% of signs right. In GaN the Fermi level always came out too near the valence band, by up to 1.2 eV. In our own tests, HSE06 in the whole stack differed from its edges alone by a mean of 0.15 eV, and by up to 0.7 (25%). An electrode twice as thick moved two stacks' barriers by up to 0.07 eV (3%), and Quantum ESPRESSO matched VASP's PBEsol barriers to a mean of 0.01 eV (under 1%). Faces of nearly the same energy can have very different barriers, and the search can miss a lower one. Between HfO₂, Hf₀.₅Zr₀.₅O₂ and ZrO₂ on one electrode, beyond the usual shift between those films, 30% of the barriers differed by over 0.25 eV (14% of their mean), and the worst by 2.5 eV, which can reverse the change on switching. So such a difference may come from the face that was found, and not from the film or electrode."], "members": [{"member": "AlN", "note": "Its cell has 58 Å², with an electrode strained by up to 7%. It has doubts on a distorted electrode and spin.", "HSE06's edges on r²SCAN+rVV10's line-up": 2.09}, {"member": "Al₀.₆₇Sc₀.₃₃N", "note": "Its cell has 83 Å², with an electrode strained by up to 3%. It has doubts on spin.", "HSE06's edges on r²SCAN+rVV10's line-up": 1.77}]}, {"quantity": "the electron barrier at the top electrode, with the polarisation pointing away from it, in eV", "methods_and_checks": ["Each is a shorted, periodic stack at 0 K, relaxed in r²SCAN+rVV10 in VASP from one domain, with interfaces that the learned potential PET-MAD proposed. The other methods are single points on that structure. The electrodes are strained onto the film, by amounts and in cells that can differ between members. An alloy is one ordered arrangement. A stack with an electrode of pure Fe, Co or Ni has collinear spin, and any other has no spin, even if it's magnetic. A barrier is the distance from the Fermi level to the film's band edge, extrapolated to its outermost cations along the straight line of the electrostatic potential at its middle's atoms, whose slope is the field. In a polar (001) fluorite that line is fitted with a tail from each face, which falls to 31% a plane, so its field is the one that the middle would have without the faces' distortions. These ideal interfaces miss our marks against measured ones, which are rough, oxidised and full of defects. Our 52 barriers with HSE06's edges are a mean of 0.6 eV (28%) off, counting three that we couldn't calculate as wholly wrong, and their changes between electrodes 0.47 eV (94%), with 71% of signs right. In GaN the Fermi level always came out too near the valence band, by up to 1.2 eV. In our own tests, HSE06 in the whole stack differed from its edges alone by a mean of 0.15 eV, and by up to 0.7 (25%). An electrode twice as thick moved two stacks' barriers by up to 0.07 eV (3%), and Quantum ESPRESSO matched VASP's PBEsol barriers to a mean of 0.01 eV (under 1%). Faces of nearly the same energy can have very different barriers, and the search can miss a lower one. Between HfO₂, Hf₀.₅Zr₀.₅O₂ and ZrO₂ on one electrode, beyond the usual shift between those films, 30% of the barriers differed by over 0.25 eV (14% of their mean), and the worst by 2.5 eV, which can reverse the change on switching. So such a difference may come from the face that was found, and not from the film or electrode."], "members": [{"member": "AlN", "note": "Its cell has 58 Å², with an electrode strained by up to 7%. It has doubts on a distorted electrode and spin.", "r²SCAN+rVV10": 2.0, "PBEsol": 1.65, "LDA": 1.78, "RPBE": 1.7}, {"member": "Al₀.₆₇Sc₀.₃₃N", "note": "Its cell has 83 Å², with an electrode strained by up to 3%. It has doubts on spin.", "r²SCAN+rVV10": 1.43, "PBEsol": 1.15, "LDA": 1.14, "RPBE": 1.27}], "agreement": {"margin": 0.05, "all methods": {"on_each_member's_sign": {"agree": 2, "disagree": 0}, "on_each_pair's_order": {"agree": 1, "disagree": 0}}, "PBEsol against r²SCAN+rVV10": {"on_each_member's_sign": {"agree": 2, "disagree": 0}, "on_each_pair's_order": {"agree": 1, "disagree": 0}, "mean_difference": -0.315, "mean_absolute_difference_as_percent_of_the_mean_size": 18.4, "mean_absolute_difference_in_changes_between_members_as_percent_of_their_mean_size": 12.3}, "LDA against r²SCAN+rVV10": {"on_each_member's_sign": {"agree": 2, "disagree": 0}, "on_each_pair's_order": {"agree": 1, "disagree": 0}, "mean_difference": -0.255, "mean_absolute_difference_as_percent_of_the_mean_size": 14.9, "mean_absolute_difference_in_changes_between_members_as_percent_of_their_mean_size": 12.3}, "RPBE against r²SCAN+rVV10": {"on_each_member's_sign": {"agree": 2, "disagree": 0}, "on_each_pair's_order": {"agree": 1, "disagree": 0}, "mean_difference": -0.23, "mean_absolute_difference_as_percent_of_the_mean_size": 13.4, "mean_absolute_difference_in_changes_between_members_as_percent_of_their_mean_size": 24.6}}}, {"quantity": "the upward polarisation in the film's middle, as a share of the bulk's at the same strain, after relaxing from the upward state", "methods_and_checks": ["Each is a shorted, periodic stack at 0 K, relaxed in r²SCAN+rVV10 in VASP from one domain, with interfaces that the learned potential PET-MAD proposed. The other methods are single points on that structure. The electrodes are strained onto the film, by amounts and in cells that can differ between members. An alloy is one ordered arrangement. A stack with an electrode of pure Fe, Co or Ni has collinear spin, and any other has no spin, even if it's magnetic. The barriers' changes on switching also miss our mark. Eight are a mean of 0.7 eV (130%) from measured ones, which is worse than guessing no change. SrRuO₃'s screening length on BaTiO₃ is 2.1 and 3.4 times two measured ones. An electrode twice as thick moved two stacks' changes by 0.05 eV (14 and 10%). Faces of nearly the same energy can have very different barriers, and the search can miss a lower one. Between HfO₂, Hf₀.₅Zr₀.₅O₂ and ZrO₂ on one electrode, beyond the usual shift between those films, 30% of the barriers differed by over 0.25 eV (14% of their mean), and the worst by 2.5 eV, which can reverse the change on switching. So such a difference may come from the face that was found, and not from the film or electrode."], "members": [{"member": "AlN", "note": "Its cell has 58 Å², with an electrode strained by up to 7%. It has doubts on a distorted electrode and spin.", "r²SCAN+rVV10": 1.0}, {"member": "Al₀.₆₇Sc₀.₃₃N", "note": "Its cell has 83 Å², with an electrode strained by up to 3%. It has doubts on spin.", "r²SCAN+rVV10": 0.94}]}, {"quantity": "the top electrode's electron barrier with the polarisation pointing away from it, less that with it pointing towards it, in eV", "methods_and_checks": ["Each is a shorted, periodic stack at 0 K, relaxed in r²SCAN+rVV10 in VASP from one domain, with interfaces that the learned potential PET-MAD proposed. The other methods are single points on that structure. The electrodes are strained onto the film, by amounts and in cells that can differ between members. An alloy is one ordered arrangement. A stack with an electrode of pure Fe, Co or Ni has collinear spin, and any other has no spin, even if it's magnetic. A barrier is the distance from the Fermi level to the film's band edge, extrapolated to its outermost cations along the straight line of the electrostatic potential at its middle's atoms, whose slope is the field. In a polar (001) fluorite that line is fitted with a tail from each face, which falls to 31% a plane, so its field is the one that the middle would have without the faces' distortions. A cubic electrode on a perovskite starts from one registry in both polarities, and otherwise each polarity has its own lowest interfaces. A change in their bonding can outweigh the imperfect screening, and reverse the sign. The barriers' changes on switching also miss our mark. Eight are a mean of 0.7 eV (130%) from measured ones, which is worse than guessing no change. SrRuO₃'s screening length on BaTiO₃ is 2.1 and 3.4 times two measured ones. An electrode twice as thick moved two stacks' changes by 0.05 eV (14 and 10%). Faces of nearly the same energy can have very different barriers, and the search can miss a lower one. Between HfO₂, Hf₀.₅Zr₀.₅O₂ and ZrO₂ on one electrode, beyond the usual shift between those films, 30% of the barriers differed by over 0.25 eV (14% of their mean), and the worst by 2.5 eV, which can reverse the change on switching. So such a difference may come from the face that was found, and not from the film or electrode."], "members": [{"member": "AlN", "note": "Its cell has 58 Å², with an electrode strained by up to 7%. It has doubts on a distorted electrode and spin.", "r²SCAN+rVV10": -0.11, "PBEsol": -0.13, "LDA": -0.12, "RPBE": -0.11}, {"member": "Al₀.₆₇Sc₀.₃₃N", "note": "Its cell has 83 Å², with an electrode strained by up to 3%. It has doubts on spin."}]}, {"quantity": "the top electrode's effective screening length, in Å", "methods_and_checks": ["Each is a shorted, periodic stack at 0 K, relaxed in r²SCAN+rVV10 in VASP from one domain, with interfaces that the learned potential PET-MAD proposed. The other methods are single points on that structure. The electrodes are strained onto the film, by amounts and in cells that can differ between members. An alloy is one ordered arrangement. A stack with an electrode of pure Fe, Co or Ni has collinear spin, and any other has no spin, even if it's magnetic. A barrier is the distance from the Fermi level to the film's band edge, extrapolated to its outermost cations along the straight line of the electrostatic potential at its middle's atoms, whose slope is the field. In a polar (001) fluorite that line is fitted with a tail from each face, which falls to 31% a plane, so its field is the one that the middle would have without the faces' distortions. The effective screening length is ε₀ times the barrier's change on switching, over the displacement field's. A cubic electrode on a perovskite starts from one registry in both polarities, and otherwise each polarity has its own lowest interfaces. A change in their bonding can outweigh the imperfect screening, and reverse the sign. The barriers' changes on switching also miss our mark. Eight are a mean of 0.7 eV (130%) from measured ones, which is worse than guessing no change. SrRuO₃'s screening length on BaTiO₃ is 2.1 and 3.4 times two measured ones. An electrode twice as thick moved two stacks' changes by 0.05 eV (14 and 10%). Faces of nearly the same energy can have very different barriers, and the search can miss a lower one. Between HfO₂, Hf₀.₅Zr₀.₅O₂ and ZrO₂ on one electrode, beyond the usual shift between those films, 30% of the barriers differed by over 0.25 eV (14% of their mean), and the worst by 2.5 eV, which can reverse the change on switching. So such a difference may come from the face that was found, and not from the film or electrode."], "members": [{"member": "AlN", "note": "Its cell has 58 Å², with an electrode strained by up to 7%. It has doubts on a distorted electrode and spin.", "r²SCAN+rVV10": -0.004}, {"member": "Al₀.₆₇Sc₀.₃₃N", "note": "Its cell has 83 Å², with an electrode strained by up to 3%. It has doubts on spin."}]}, {"quantity": "the field along the polarisation, in MV/cm", "methods_and_checks": ["Each is a shorted, periodic stack at 0 K, relaxed in r²SCAN+rVV10 in VASP from one domain, with interfaces that the learned potential PET-MAD proposed. The other methods are single points on that structure. The electrodes are strained onto the film, by amounts and in cells that can differ between members. An alloy is one ordered arrangement. A stack with an electrode of pure Fe, Co or Ni has collinear spin, and any other has no spin, even if it's magnetic. A barrier is the distance from the Fermi level to the film's band edge, extrapolated to its outermost cations along the straight line of the electrostatic potential at its middle's atoms, whose slope is the field. In a polar (001) fluorite that line is fitted with a tail from each face, which falls to 31% a plane, so its field is the one that the middle would have without the faces' distortions. A cubic electrode on a perovskite starts from one registry in both polarities, and otherwise each polarity has its own lowest interfaces. A change in their bonding can outweigh the imperfect screening, and reverse the sign. The barriers' changes on switching also miss our mark. Eight are a mean of 0.7 eV (130%) from measured ones, which is worse than guessing no change. SrRuO₃'s screening length on BaTiO₃ is 2.1 and 3.4 times two measured ones. An electrode twice as thick moved two stacks' changes by 0.05 eV (14 and 10%). Faces of nearly the same energy can have very different barriers, and the search can miss a lower one. Between HfO₂, Hf₀.₅Zr₀.₅O₂ and ZrO₂ on one electrode, beyond the usual shift between those films, 30% of the barriers differed by over 0.25 eV (14% of their mean), and the worst by 2.5 eV, which can reverse the change on switching. So such a difference may come from the face that was found, and not from the film or electrode."], "members": [{"member": "AlN", "note": "Its cell has 58 Å², with an electrode strained by up to 7%. It has doubts on a distorted electrode and spin.", "PBEsol": 0.73, "LDA": 0.68, "RPBE": 0.65}, {"member": "Al₀.₆₇Sc₀.₃₃N", "note": "Its cell has 83 Å², with an electrode strained by up to 3%. It has doubts on spin."}]}]}